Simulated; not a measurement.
{"formula": "CsYPuBr6", "space_group": "P-31c", "property": "magnetic ordering temperature, exchange couplings and magnons", "method": {"name": "r²SCAN+U (U = 1 eV on Pu) fit to collinear orders' energies, with a classical Monte Carlo", "program": "The DFT code and UppASD 6.0.2", "known_error": "Our tests had too few crystals with such spins to give its error."}, "notes": ["These values belong to the calculated collinear order, which may well not be the real one, and another order would have others.", "The couplings are from the energies of collinear orders, with the relaxed crystal held. 9 runs were made, in cells of up to 36 atoms. The k-meshes have 15 to 32 points.", "The Curie–Weiss temperature is much rougher than an ordering temperature, and can have the wrong sign where couplings compete.", "With the same couplings, quantum spins S would have mean-field and Curie–Weiss temperatures (S + 1)/S times as large as these classical ones.", "With a U the couplings and magnons may still be too strong. Classical spins order too low, which can hide that in the temperature.", "The remaining notes are on the crystal's structure and ground state.", "With spin–orbit coupling a gap in r²SCAN+U is usually too narrow, so it needn't be nearer the real one than the gap without.", "r²SCAN+U can choose the wrong magnetic order, or give one to a crystal that really has none."], "caution": "Some of these results are doubtful; see the notes after them.", "structure": {"cell": {"a": 7.6, "c": 15.836}, "sites": [["Cs", "2b", 0, 0, 0], ["Y", "2c", "1/3", "2/3", 0.25], ["Pu", "2d", "2/3", "1/3", 0.25], ["Br", "12i", 0.021, 0.3809, 0.1461]], "relaxed_in": "r²SCAN+U (U = 1 eV on Pu)", "starting_structure": "a calculated one from the Alexandria database"}, "values": {"curie_temperature_K": null}, "ground_state": {"method": "r²SCAN+U", "program": "dft", "energy_above_hull_meV_per_atom": 6, "magnetic_order": "ferromagnetic", "kind_of_order_is_decided_in_this_method": false}, "notes_on_the_results": {"notes": ["Because of the f moments of Pu, none of the figures below is given as a value.", "They are fitted to E = −Σ J e·e over pairs of unit vectors, so a positive J favours parallel spins. There are 2 couplings, out to 9.1 Å, which take in those of longer bonds. The fit misses the energies by 0.00 meV per spin, where those energies span 0.44 meV per spin. The spins are Pu 6.0 μB, by the orders' net moments. Spin–orbit coupling is left out, and the functional describes the f moments of Pu badly, so what follows may be far from the truth.", "The chief couplings in meV, each with the first atom's number of such neighbours: Pu–Pu +0.11 (6 at 7.60 Å), 0.00 (6 at 9.05 Å).", "All of one atom's couplings add up to: Pu +0.67 meV.", "In the model this order is stable against every small turn, so no spiral, canting or other order lies lower.", "In a classical Monte Carlo (UppASD) it orders at 1.6 K, against 2.6 K in mean field. The Curie–Weiss temperature is +2.6 K for these classical spins.", "Magnons, by UppASD's linear spin-wave theory without anisotropy: their band is 0.33 meV wide, and the stiffness D of ħω = Dq² is 1.4 meV Å², the geometric mean of three principal values that run from 0.28 to 3.1. That is an exchange stiffness A of 0.01 pJ/m.", "The remaining notes are on the crystal's structure and ground state.", "The ground state's moments on plutonium are the spins alone, without the orbital moments that spin–orbit coupling brings. The real moments on plutonium, and their order, may be quite different, or they may vanish.", "The magnetic order is undecided, since the lowest states are too close to rank with confidence. The spins lie 7.6 Å or more apart and hardly couple, so they would be paramagnetic at all but the lowest temperatures."]}, "run_times": {"this_property": ["r²SCAN+U single point, 2 runs (18 atoms, 32 k-points, spin-polarised): 87 to 95 s each on 4 vCPUs (Intel Xeon).", "r²SCAN+U single point, 7 runs (36 atoms, spin-polarised): from 35 s (16 k-points) to 1.7 min (15 k-points) on 16 vCPUs, summing to 6.6 min.", "UppASD, classical Heisenberg Monte Carlo temperature scan with the model's ground state and spin waves (2 spins and 12 couplings per cell, supercells of some thousands of spins): 22 s on 16 vCPUs (Intel Xeon).", "Together these used 2.1 vCPU-hours."]}}